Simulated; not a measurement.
{"formula": "CaIrPtSi2", "space_group": "I-4m2", "property": "orbital make-up of the electronic states", "method": {"name": "r²SCAN, with Löwdin's projections of the states", "program": "our DFT code", "known_error": "In our tests on 61 crystals, our DFT code and VASP agreed within 0.05 eV on a centre and 1 point on a share nine times in ten, but another choice of orbitals often changes a share by 10 to 60% of itself, and typically moves a centre by 0.1 eV, or by 0.3 for an early metal's d and 0.7 for a metal's p."}, "notes": ["Our DFT code projects the states on free atoms' orbitals, made orthogonal by Löwdin's method, and our own script averages over energy, so counts and shares are approximate.", "A shell's centre is the mean energy of the middle 80% of its filled states, over all its element's atoms, and its marks are the means around their 10% and 90% points. Its count includes its share of the bonds, so a formally empty shell has one too.", "Energies are from the Fermi level, and states are counted down to −12 eV, or −17 for Si 3p. A shell may have gaps between its marks, so its centre is a mean and needn't be a level. Weight in a distant band can pull a mark far out, and the centre too.", "Densities of states are of both spins, and are converged to about 5%, except beside narrow peaks and in dips. Those at the Fermi level are averaged over about 0.1 eV, so beside a steep edge they take in its tail.", "The rest of the states lies in shells that aren't named, such as most elements' outer s, or in no orbital, as between the atoms. Most metals' empty p shells aren't projected on, so their neighbours' counts and shares take in part of that weight.", "The empty d shell of Ca is projected on for the shares, and not for the counts.", "The d shell of Ca is wide enough to take in part of the neighbours' states, so its weight at the Fermi level can be too high.", "These states are calculated without spin–orbit coupling, which would split Ir 5d and Pt 5d."], "caution": "The crystal's structure or ground state is in some doubt; see the notes after the results.", "values": {"filled_shells": {"Ir 5d": {"electrons_per_atom": 8.2, "centre_eV": -3.78, "lower_mark_eV": -6.6, "upper_mark_eV": -1.8}, "Pt 5d": {"electrons_per_atom": 9.0, "centre_eV": -4.94, "lower_mark_eV": -7.1, "upper_mark_eV": -2.7}, "Si 3p": {"electrons_per_atom": 3.1, "centre_eV": -4.52, "lower_mark_eV": -7.7, "upper_mark_eV": -1.1}}, "states_at_the_fermi_level_per_eV_per_atom": 0.33, "mean_states_per_eV_per_atom_in_ranges_from_the_fermi_level": {"−1.5 to 0 eV": 0.34, "−0.3 to 0 eV": 0.29, "0 to 0.3 eV": 0.42, "0 to 1.5 eV": 0.45}, "shares_at_the_fermi_level_percent": {"Si 3p": 28, "Ir 5d": 27, "Ca 3d": 16, "Pt 5d": 15, "the rest": 14}, "states_at_the_fermi_level_per_eV_per_atom_of_its_element": {"Ca 3d": 0.26, "Ir 5d": 0.44, "Pt 5d": 0.25, "Si 3p": 0.23}}, "structure": {"cell": {"a": 4.052, "c": 10.214}, "sites": [["Ca", "2a", 0, 0, 0], ["Ir", "2c", 0, 0.5, 0.25], ["Pt", "2d", 0, 0.5, 0.75], ["Si", "4e", 0, 0, 0.3802]], "relaxed_in": "r²SCAN", "starting_structure": "a calculated one from the Alexandria database"}, "ground_state": {"method": "r²SCAN", "program": "our DFT code", "energy_above_hull_meV_per_atom": 56, "magnetic_order": "none"}, "notes_on_the_results": {"notes": ["Within 1.5 eV of the Fermi level the density of states, per eV and atom and averaged over about 0.1 eV, is highest (0.77) at +0.70 eV. It stays above half of that from +0.08 to +1.03 eV. Within 1.5 eV of the Fermi level it is lowest (0.26) at −0.70 eV.", "The remaining notes are on the crystal's structure and ground state.", "The crystal lies 56 meV per atom above another structure of this formula, one built by analogy with a form of YIrPtSi₂, in space group P4/nmm."]}, "run_times": {"this_property": ["Our DFT code, r²SCAN single point with density of states, 2 runs (5 atoms, 10×10×10 k-mesh, 17×17×17 k-mesh for the density of states): 52 to 80 s each on 4 vCPUs (Intel Xeon).", "Of these, the runs added for the analysis of the shells (methods run: r²SCAN) used 3.5 vCPU-minutes.", "Of these, the runs added for the analysis of the Fermi level (methods run: r²SCAN) used 5.3 vCPU-minutes.", "A calculation may also rest on runs that weren't added for it."]}}